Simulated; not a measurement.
{"formula": "BaCaZn", "space_group": "P4/nmm", "property": "magnetic ground state among collinear orders", "method": {"name": "r²SCAN+rVV10", "program": "dft", "known_error": "On metals with no moment on V to Ni or in an f shell in our tests, it told rightly whether a magnet has a net moment or is an antiferromagnet in 4 of 7, gave moments to 7 of 18 that have no magnetic order, and made weak magnets' moments several times too large. Its competing phases and elements may have used any of our builds. Put on one zero, their energies agreed within 0.13 meV per atom in nine of ten, but about one magnetic run in fifty ended in another state."}, "notes": ["The moments are spins alone, and a site's is that within a sphere whose radius is about 0.4 of its atom's shortest bond."], "structure": {"origin_choice": 2, "cell": {"a": 3.895, "c": 14.038}, "sites": [["Ba", "2c", 0.25, 0.25, 0.1386], ["Ca", "2c", 0.25, 0.25, 0.3999], ["Zn", "2c", 0.25, 0.25, 0.71]], "relaxed_in": "r²SCAN+rVV10", "starting_structure": "a calculated one from the Open Quantum Materials Database"}, "values": {"magnetic_order": "antiferromagnetic", "kind_of_order_is_decided_in_this_method": false, "net_moment_μB_per_formula_unit": 0.0, "site_moments_μB": {"Ba": [0.03, -0.03], "Ca": [0.01, -0.01], "Zn": [0.02, -0.02]}}, "ground_state": {"method": "r²SCAN+rVV10", "program": "dft", "energy_above_hull_meV_per_atom": null}, "notes_on_the_results": {"notes": ["The magnetic order is undecided, since the lowest states are too close to rank with confidence. The values are for one of them. Spins are parallel out to 3.90 Å, and opposed in all of the Ba–Ba pairs at 4.77 Å and in none at 5.51 Å. Each spin is spread over several atoms or lies between them. The spin density's absolute value adds up to 0.38 μB per formula unit, and the moments within atomic spheres, without their signs, to 0.05. The state that counts as parallel spins has a net moment of 0.07 μB per formula unit, though part of that state's own spin density is opposed, so that its absolute value adds up to 0.41. DFT often gives a metal weak moments that the real one lacks, so this one's may not be real.", "This is the lowest state found from 11 collinear starts. With the two compared states relaxed and with the full k-points, this state lies 1.1 meV per Ba below parallel spins. Most of the moment lies outside the spheres of the atoms that count as magnetic, so these energies aren't couplings between those atoms' spins. In the rougher runs, another order lay lower, but it lost its opposed spins with the full k-points, so the pattern of the opposed spins is in doubt."]}}